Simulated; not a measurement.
{"formula": "Ge2ON2", "space_group": "Cmc2_1", "property": "point defect", "of": {"defect": "interstitial N"}, "method": {"name": "HSE06 supercell at one k-point, with the atoms held where r²SCAN left them after a search in PBEsol, and corrected for its size", "program": "VASP 6.6.1, with our DFT code for the band gap and the permittivities, and pydefect 0.10.1 for the correction", "known_error": "This sort of defect wasn't checked systematically, but donors' levels deeper than 0.1 eV were 0.3 eV from measured ones on average, and anion vacancies' 0.5 eV."}, "notes": ["Charges from +3 to −3 were calculated, in a supercell of 60 atoms whose images lie 9.8 Å apart. There, at one mean-value k-point, away from Γ, VASP relaxed 32 defect structures with PBEsol, and then, with r²SCAN, the best at each charge that the defect held. A relaxation stops, often at its first step in the second functional, once it is predicted to gain under 4 meV more in the first or 8 meV in the second, and that gain is counted. One that runs out of steps may have up to 50 meV left. The size correction (after Kumagai and Oba) uses a static permittivity of 6.6 to 7.6 by axis.", "The search stops at a charge of +3, though the defect has more electrons to lose. So a level may be missing where the Fermi level is low.", "Each charge's spin was chosen at a k-point that splits degenerate levels, and in PBEsol unless another came close there, so a higher one may be the true one. Only its likeliest places were calculated, so a lower one may have been missed. Only the nearest neighbours are listed, so longer bonds may be left out.", "The remaining notes are on the crystal's structure and ground state.", "The gap in r²SCAN is typically 20 to 30% too narrow, by our tests."], "caution": "Some of these results are doubtful; see the notes after them.", "structure": {"cell": {"a": 9.33, "b": 5.775, "c": 5.124}, "sites": [["Ge", "8b", 0.1751, 0.1542, 0], ["O", "4a", 0, 0.2404, 0.0817], ["N", "8b", 0.2083, 0.1283, 0.6508]], "relaxed_in": "r²SCAN", "starting_structure": "a measured one from the Crystallography Open Database"}, "values": {"host_band_gap_eV": 4.43, "stable_charges": [3, 1, 0, -1, -3], "further_charges_may_be_stable": true, "transition_levels": [{"charges": "+3/+1", "above_valence_band_eV": 1.04, "below_conduction_band_eV": 3.39}, {"charges": "+1/0", "above_valence_band_eV": 1.09, "below_conduction_band_eV": 3.34}, {"charges": "0/-1", "above_valence_band_eV": 4.04, "below_conduction_band_eV": 0.39}, {"charges": "-1/-3", "above_valence_band_eV": 4.07, "below_conduction_band_eV": 0.36}]}, "ground_state": {"method": "r²SCAN", "program": "our DFT code", "energy_above_hull_meV_per_atom": 4, "magnetic_order": "none"}, "notes_on_the_results": {"notes": ["VASP then ran HSE06 on seven of the defect's structures and on the perfect cell, with the atoms held. Those are the states that were stable in r²SCAN or might become so, and the hybrid hasn't tested any other charge. The valence-band top is the perfect cell's highest level, moved by r²SCAN's step from its k-point to the true top, and the gap of 4.4 eV is HSE06's by our DFT code.", "As the Fermi level rises through the gap, the defect's charge goes from +3 to +1, then 0, then −1, then −3. (+3/+1) lies 1.04 eV above the valence-band top and 3.39 eV below the conduction-band bottom. It takes more than one electron at once, but there the charge +2 lies 0.07 eV higher, so near that a negative U isn't shown. (+1/0) lies 1.09 eV above the valence-band top and 3.34 eV below the conduction-band bottom. (0/−1) lies 4.04 eV above the valence-band top and 0.39 eV below the conduction-band bottom. (−1/−3) lies 4.07 eV above the valence-band top and 0.36 eV below the conduction-band bottom. It takes more than one electron at once (negative U), and there the charge −2 lies 0.11 eV higher.", "Counting from the valence-band top, the study from r²SCAN's energies, in the same gap, has (+3/+1) at 0.96 eV; (+1/0) at 1.17 eV; (0/−1) at 3.77 eV; (−1/−3) at 3.98 eV.", "At a charge of −3, it has 3 Ge at 1.93 to 2.05 Å, and one O atom has moved 1.2 Å away from it. At a charge of −1, it has 1 O at 1.31 Å, and one O atom has moved 1.6 Å off its site. At a charge of 0, with one unpaired electron and 96% of the atoms' spin on one O and one N, it has 1 O at 1.29 Å, and one O atom has moved 1.4 Å away from it. At a charge of +1, it has 1 N at 1.25 Å. At a charge of +3, it has 1 N at 1.12 Å, and 2 Ge atoms have moved 1.0 to 1.1 Å away from it.", "At a charge of +3, HSE06 leaves a force of 2.8 eV/Å, net of any in the perfect cell, on an atom, so that state might gain up to some tenths of an eV by relaxing.", "HSE06 often makes so wide a gap too narrow, by a few tenths of an eV or, in the widest, by over 2 eV, so levels may lie further from one edge or both than is given, and one just inside the true gap may be missed.", "The remaining notes are on the crystal's structure and ground state.", "Only estimates put some other structures of this formula higher, so one may still be lower. They rest partly on a stored DFT result in VASP's r²SCAN, shifted by a fit to the scale of our DFT code's r²SCAN, and partly on structures that a learned potential relaxed, and DFT didn't."]}, "run_times": {"this_property": ["Our DFT code, r²SCAN single point (10 atoms, 72 k-points): 11 s on 4 vCPUs (AMD EPYC).", "Our DFT code, HSE06 single point with band energies (10 atoms, 48 k-points, bands at 2 k-points): 41 s on 16 vCPUs (AMD EPYC).", "Our DFT code, r²SCAN single point with band energies (10 atoms, 180 k-points, bands at 4 k-points): 15 s on 4 vCPUs (AMD EPYC).", "Our DFT code, r²SCAN DFPT Γ-point phonons, permittivity and Born charges with their ground state (10 atoms, 72 k-points, further k-points of its own for the field's response): 11 s on 16 vCPUs (AMD EPYC).", "pydefect, finite-size charge corrections, 42 runs: 2 to 4 s each on 4 vCPUs, summing to 98 s.", "Its runs, timed or not, include those on the perfect crystal, and the semilocal search for the defect's structures."]}}